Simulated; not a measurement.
{"formula": "BiZnInF6", "space_group": "P312", "property": "elastic stiffness", "method": {"name": "r²SCAN, from the stresses under strains of about 1% with the atoms relaxed, at 0 K", "program": "dft", "known_error": "In our tests of r²SCAN on semiconductors and insulators without moments, the bulk modulus was typically 6% from the measured one (167 crystals), and the shear modulus 4%, mostly too high (57)."}, "notes": ["The constants are the independent ones, in Voigt's notation, with x along a and y in the plane of a and b.", "The first three moduli are a polycrystal's, as Hill's means of Reuss's and Voigt's bounds, and they give the sound speeds and the Debye temperature. The hydrostatic bulk modulus is a single crystal's, in the limit of zero pressure. The minimum conductivity is Cahill's estimate of what vibrations alone would carry in the same solid fully disordered, at high temperature, and isn't the crystal's.", "An elastically stable crystal can still have unstable vibrations.", "The values leave out spin–orbit coupling.", "The remaining notes are on the crystal's structure and ground state.", "Without spin–orbit coupling, the gap in r²SCAN of a compound of Pb, Bi or Po can be far wider than the real one, as it is in PbTe and Bi₂Te₃.", "With spin–orbit coupling a gap in r²SCAN is usually too narrow, so it needn't be nearer the real one than the gap without."], "caution": "Some of these results are doubtful; see the notes after them.", "values": {"bulk_modulus_GPa": 29.3, "shear_modulus_GPa": 3.6, "young_modulus_GPa": 10.5, "poisson_ratio": 0.44, "elastically_stable": true, "elastic_constants_GPa": {"C11": 56.7, "C12": 54.9, "C13": 21.7, "C33": 21.8, "C44": 8.1, "C15": -1.5}, "density_g_per_cm3": 5.03, "hydrostatic_bulk_modulus_GPa": 21.8, "bulk_modulus_bounds_GPa": [21.8, 36.9], "shear_modulus_bounds_GPa": [1.4, 5.9], "universal_anisotropy_index": 17, "bulk_over_shear_modulus": 8.07, "young_moduli_along_x_y_z_GPa": [2.4, 2.4, 13.4], "linear_compressibilities_along_x_y_z_per_TPa": [0.07, 0.07, 45.7], "longitudinal_sound_speed_km_per_s": 2.6, "transverse_sound_speed_km_per_s": 0.85, "mean_sound_speed_km_per_s": 0.97, "debye_temperature_K": 109, "minimum_lattice_thermal_conductivity_W_per_m_K": 0.34}, "structure": {"cell": {"a": 5.84, "c": 5.622}, "sites": [["Bi", "1a", 0, 0, 0], ["Zn", "1c", "1/3", "2/3", 0], ["In", "1f", "2/3", "1/3", 0.5], ["F", "6l", 0.0571, 0.3625, 0.2019]], "relaxed_in": "r²SCAN", "starting_structure": "a calculated one from the Alexandria database"}, "ground_state": {"method": "r²SCAN", "program": "dft", "energy_above_hull_meV_per_atom": 178, "magnetic_order": "none"}, "notes_on_the_results": {"notes": ["The crystal is so anisotropic that its polycrystal's moduli are only a rough guide. The stiffness against a strain in the proportions ε₄ = −0.2, ε₆ = 1 is so near zero that a small error could make the crystal unstable.", "With so soft a strain, the shear modulus, and all that follows from that, is rough."]}, "run_times": {"this_property": ["r²SCAN relaxation in a fixed cell for the elastic constants, 4 runs (9 atoms, 5×5×5 k-mesh): from 11 s (5 steps) to 17 s (6 steps) on 16 vCPUs (AMD EPYC), summing to 56 s.", "r²SCAN relaxation in a fixed cell for the elastic constants (9 atoms, 5×5×5 k-mesh, 1 step): 11 s on 4 vCPUs (AMD EPYC).", "Together these used 16 vCPU-minutes."]}}